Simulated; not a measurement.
{"formula": "AgO", "space_group": "P2_1/c", "property": "shifts of the vibrations at Γ with pressure", "method": {"name": "harmonic modes at Γ, from force constants by perturbation theory in r²SCAN, in cells with 1% less and more volume, with the shape and atoms relaxed", "program": "The DFT code, with our own scripts for the modes and their slopes", "known_error": "In our tests on 14 insulators without moments, half of 62 measured slopes, all under 10 cm⁻¹ per GPa, were met within 0.4, and nine in ten within 1.1."}, "notes": ["A Grüneisen parameter is −d ln ν/d ln V, and a slope is that times the frequency over the bulk modulus, both at zero pressure and 0 K.", "In our tests, two codes' Grüneisen parameters differed by up to 0.15 for lines above 170 cm⁻¹, and mostly by up to 0.4 for those from 90 to 150, and none under 90 was compared. For a line near 90 cm⁻¹ that pressure softens fast, they were −5.9 and −4.4.", "Polar modes are taken at their transverse frequencies.", "The cell's angles change too, so the axes' changes needn't add up to the volume's."], "caution": "The crystal's structure or ground state is in some doubt; see the notes after the results.", "structure": {"cell": {"a": 5.797, "b": 3.53, "c": 5.535, "beta": 107.13}, "sites": [["Ag", "2a", 0, 0, 0], ["Ag", "2d", 0.5, 0, 0.5], ["O", "4e", 0.2068, 0.1684, 0.7803]], "relaxed_in": "r²SCAN", "starting_structure": "a measured one from the Crystallography Open Database"}, "values": {"highest_mode_slope_cm-1_per_GPa": 1.0, "highest_mode_gruneisen_parameter": 0.14, "least_gruneisen_parameter_of_modes_from_50_cm-1": -0.4, "modes": [{"frequency_cm-1": 55, "symmetry": "Bu", "allowed_in": "infrared", "gruneisen_parameter": 1.6, "slope_cm-1_per_GPa": 1.2, "kinetic_energy_and_motion": "Ag 97%"}, {"frequency_cm-1": 63, "symmetry": "Au", "allowed_in": "infrared", "gruneisen_parameter": 0.2, "slope_cm-1_per_GPa": 0.2, "kinetic_energy_and_motion": "Ag 97%"}, {"frequency_cm-1": 77, "symmetry": "Bu", "allowed_in": "infrared", "gruneisen_parameter": 0.7, "slope_cm-1_per_GPa": 0.7, "kinetic_energy_and_motion": "Ag 93%"}, {"frequency_cm-1": 80, "symmetry": "Au", "allowed_in": "infrared", "gruneisen_parameter": 2.8, "slope_cm-1_per_GPa": 3.1, "kinetic_energy_and_motion": "Ag 99%"}, {"frequency_cm-1": 132, "symmetry": "Au", "allowed_in": "infrared", "gruneisen_parameter": 0.2, "slope_cm-1_per_GPa": 0.3, "kinetic_energy_and_motion": "Ag 94%"}, {"frequency_cm-1": 147, "symmetry": "Bu", "allowed_in": "infrared", "gruneisen_parameter": 0.0, "slope_cm-1_per_GPa": 0.0, "kinetic_energy_and_motion": "Ag 99%"}, {"frequency_cm-1": 158, "symmetry": "Au", "allowed_in": "infrared", "gruneisen_parameter": -0.4, "slope_cm-1_per_GPa": -0.8, "kinetic_energy_and_motion": "Ag 89%"}, {"frequency_cm-1": 196, "symmetry": "Bu", "allowed_in": "infrared", "gruneisen_parameter": -0.04, "slope_cm-1_per_GPa": -0.1, "kinetic_energy_and_motion": "Ag 75%, O 25%"}, {"frequency_cm-1": 217, "symmetry": "Ag", "allowed_in": "Raman", "gruneisen_parameter": 1.4, "slope_cm-1_per_GPa": 4.2, "kinetic_energy_and_motion": "O 100%"}, {"frequency_cm-1": 251, "symmetry": "Au", "allowed_in": "infrared", "gruneisen_parameter": -0.08, "slope_cm-1_per_GPa": -0.3, "kinetic_energy_and_motion": "Ag 85%, O 15%"}, {"frequency_cm-1": 295, "symmetry": "Bg", "allowed_in": "Raman", "gruneisen_parameter": 0.4, "slope_cm-1_per_GPa": 1.6, "kinetic_energy_and_motion": "O 100%"}, {"frequency_cm-1": 374, "symmetry": "Bu", "allowed_in": "infrared", "gruneisen_parameter": 0.76, "slope_cm-1_per_GPa": 3.9, "kinetic_energy_and_motion": "O 75%, Ag 25%"}, {"frequency_cm-1": 386, "symmetry": "Au", "allowed_in": "infrared", "gruneisen_parameter": 0.69, "slope_cm-1_per_GPa": 3.7, "kinetic_energy_and_motion": "O 77%, Ag 23%"}, {"frequency_cm-1": 387, "symmetry": "Bg", "allowed_in": "Raman", "gruneisen_parameter": 0.03, "slope_cm-1_per_GPa": 0.2, "kinetic_energy_and_motion": "O 100%; stretches Ag–O"}, {"frequency_cm-1": 425, "symmetry": "Ag", "allowed_in": "Raman", "gruneisen_parameter": -0.16, "slope_cm-1_per_GPa": -0.9, "kinetic_energy_and_motion": "O 100%; stretches Ag–O"}, {"frequency_cm-1": 460, "symmetry": "Ag", "allowed_in": "Raman", "gruneisen_parameter": -0.2, "slope_cm-1_per_GPa": -1.2, "kinetic_energy_and_motion": "O 100%; stretches Ag–O"}, {"frequency_cm-1": 480, "symmetry": "Bg", "allowed_in": "Raman", "gruneisen_parameter": -0.31, "slope_cm-1_per_GPa": -2.1, "kinetic_energy_and_motion": "O 100%; stretches Ag–O"}, {"frequency_cm-1": 509, "symmetry": "Au", "allowed_in": "infrared", "gruneisen_parameter": 0.2, "slope_cm-1_per_GPa": 1.4, "kinetic_energy_and_motion": "O 89%; stretches Ag–O"}, {"frequency_cm-1": 529, "symmetry": "Bu", "allowed_in": "infrared", "gruneisen_parameter": 0.04, "slope_cm-1_per_GPa": 0.3, "kinetic_energy_and_motion": "O 81%, Ag 19%; stretches Ag–O"}, {"frequency_cm-1": 539, "symmetry": "Au", "allowed_in": "infrared", "gruneisen_parameter": 0.02, "slope_cm-1_per_GPa": 0.1, "kinetic_energy_and_motion": "O 86%; stretches Ag–O"}, {"frequency_cm-1": 543, "symmetry": "Bu", "allowed_in": "infrared", "gruneisen_parameter": 0.14, "slope_cm-1_per_GPa": 1.0, "kinetic_energy_and_motion": "O 81%, Ag 19%; stretches Ag–O"}], "bulk_modulus_GPa": 73, "percent_change_of_axes_for_1_percent_of_volume": {"a": 0.15, "b": 0.71, "c": 0.16}}, "ground_state": {"method": "r²SCAN", "program": "dft", "energy_above_hull_meV_per_atom": 0, "magnetic_order": "none"}, "notes_on_the_results": {"notes": ["A separate calculation of its harmonic spectrum, by frozen waves, found no imaginary mode at its own wavevectors.", "The remaining notes are on the crystal's structure and ground state.", "In r²SCAN, a gap as narrow as this crystal's is often half the real one, or less."]}, "run_times": {"this_property": ["r²SCAN relaxation in a fixed cell, 7 runs (8 atoms, 336 k-points): from 5 s (1 step) to 12 s (4 steps) on 16 vCPUs (AMD EPYC), summing to 58 s.", "r²SCAN DFPT Γ-point phonons with their ground state, 4 runs (8 atoms): from 31 s (336 k-points) to 2.0 min (1,400 k-points) on 16 vCPUs (AMD EPYC), summing to 5.3 min.", "Together these used 1.7 vCPU-hours."]}}